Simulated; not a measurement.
{"material": "amorphous SiO₂/largely crystalline HfO₂ with an oxide layer of 50% Nb and 50% Sc", "family": "dipole layers between amorphous silica and largely crystalline hafnia", "design": {"dopant": "Sc", "codopant": "Nb", "share": 50}, "added_cations_1e14_per_cm2": {"Nb": 3.63, "Sc": 3.63}, "method": "Learned potentials made this structure. NEP89 quenched the two films, and PET-MAD relaxed them, and then, with every mass set to 25 u, melted the middle of the stack at 5000 K, held it at 3200 K for 4.5 ps, cooled it to 1400 K in 9 ps and then to 100 K, and relaxed it. r²SCAN at 500 eV (PAW, Γ point, dipole correction) then relaxed it for up to 12 steps, towards 0.12 eV/Å. Atoms tagged 0 stayed where the potentials put them, and those tagged 2 moved as one body. The undoped stacks' and crystalline oxides' values were calculated beforehand in the DFT code, with the same PAW files. A threshold shift is the vacuum step of a blank, which is the same stack with a layer of HfO₂, less this stack's.", "check_against_measurements": "This method missed its check: for six elements, differences between mean shifts were 0.32 V off, where 0.25 was allowed and predicting no change gives 0.44. That supports a large change's direction, and not its size. The other quantities are unchecked. No measured shift was compared for Nb. Measured with Sc alone, in other stacks: −0.05 V for a whole film of its oxide, with fixed charge taken out (Adachi et al., ECS Transactions 11(4), 157, 2007).", "limits": "There is no silicon channel, gate metal or fixed charge, and the layer was put at the interface by hand. The potentials have no explicit long-range electrostatics. PET-MAD's energies favour large dipoles more than r²SCAN's do, so it probably exaggerates differences between layers. The slab's free faces can set its gap. The melt's height is fixed by an assumed volume for each oxide, which the added thickness mostly repeats.", "note": "This is one small glass. Its step scatters from glass to glass by 0.6 to 1.2 V, depending on the layer, so only the mean of many is a prediction. A state's shares are as the DFT code divides it among the atoms, and another division would give other shares.", "zero_of_the_shifts": "The blank only adds HfO₂ to HfO₂, which should shift nothing, yet its vacuum step lies 0.26 ± 0.05 V from that of the stack with no layer, for an unknown cause. So the zero of these shifts is unsure by about that much, and those from the blank were mostly more negative than the measured ones. This layer's mean shift is negative from the blank and positive from the stack with no layer, so the calculation doesn't show which way it moves a threshold.", "threshold_shift_of_all_cells_V": {"mean": -0.1, "standard_error": 0.065, "cells": 128, "mean_from_the_stack_with_no_layer": 0.164}, "r2SCAN": {"vacuum_step_hafnia_less_silica_eV": -0.208, "slab_gap_eV": 2.901, "highest_filled_state_shares": {"O": 0.95, "Si": 0.0, "Hf": 0.05, "Sc": 0.0, "Nb": 0.0}, "lowest_empty_state_shares": {"O": 0.34, "Si": 0.01, "Hf": 0.02, "Sc": 0.01, "Nb": 0.62}, "threshold_shift_V": -1.336, "largest_force_left_eV_per_angstrom": 0.11, "dopants": {"Nb": {"effective_coordination_number": 5.06, "oxygen_bond_angstrom": 1.944, "share_of_its_oxygens_on_Si": 0.35, "share_of_its_oxygens_on_Hf": 0.7}, "Sc": {"effective_coordination_number": 4.57, "oxygen_bond_angstrom": 2.075, "share_of_its_oxygens_on_Si": 0.63, "share_of_its_oxygens_on_Hf": 0.42}}, "Si_O_Si_bridges": 39, "oxygens_on_one_Si": 18, "O_O_bonds": 0}, "structure_from_the_learned_potentials": {"cell_angstrom": [10.5, 10.5, 29.0], "elements": "O Si Si Si O O O Si O O O O O O O Si O O Si Si O O Si O O Si O O Si O Si O Si O Si O O O Si O O O O O Si Si O O O Si O O O O Si O O Si O O O O O Si O Si O Si Si Si O O O O O Hf O Hf O O Hf Hf Hf Hf Hf O O O Hf O O O O Hf O Hf O O O O O O O O O O O O O Hf O Hf Hf O Hf Hf O O O O Hf Hf O O O Hf O O Hf O Hf Hf Hf O O O Hf O O O O Hf O O O O O O O Sc Sc Sc O O O Nb O O O Nb Nb Sc O O Nb O O O", "tags": "111010100110101011000100100011101000011111101111011010101000010100111010111121111111212121222221221212221222122122211111211122211122221122122121111111111111111111111111", "positions_angstrom": [[7.695, 10.115, 17.134], [6.821, 9.432, 10.355], [4.909, 1.114, 14.717], [6.634, 8.382, 7.354], [9.923, 8.37, 12.627], [3.826, 2.789, 8.669], [8.338, 9.593, 10.812], [9.465, 2.589, 8.122], [0.504, 2.255, 7.658], [0.632, 2.939, 11.39], [3.735, 6.934, 10.717], [0.215, 10.23, 7.615], [6.038, 8.3, 11.11], [9.564, 5.928, 5.934], [6.17, 0.418, 10.868], [0.152, 10.073, 5.98], [1.841, 1.098, 12.755], [8.014, 4.098, 10.977], [8.408, 1.641, 5.685], [4.251, 2.934, 7.129], [5.741, 6.997, 7.356], [0.334, 8.698, 10.232], [5.97, 5.375, 7.277], [7.142, 5.053, 6.213], [5.988, 5.761, 11.232], [5.689, 0.572, 5.947], [8.088, 7.968, 6.811], [10.138, 7.206, 8.245], [1.006, 1.377, 11.368], [4.242, 9.846, 12.32], [6.63, 4.613, 10.33], [8.391, 1.663, 7.32], [4.115, 3.042, 10.204], [6.766, 9.087, 8.796], [2.854, 0.858, 5.993], [1.548, 0.157, 5.321], [4.211, 0.313, 5.277], [1.428, 0.944, 9.842], [0.047, 7.148, 9.799], [7.445, 8.431, 15.206], [5.742, 3.21, 10.537], [9.432, 7.197, 15.8], [3.278, 4.341, 10.595], [4.683, 4.481, 6.83], [8.082, 6.968, 14.911], [5.115, 7.083, 11.553], [4.8, 7.318, 13.128], [9.114, 2.121, 9.619], [3.076, 2.492, 6.068], [8.846, 1.79, 14.335], [1.297, 6.167, 10.188], [6.43, 4.784, 8.713], [9.26, 6.72, 10.748], [9.149, 4.119, 7.725], [9.402, 6.824, 12.403], [2.651, 0.53, 7.603], [4.704, 7.988, 15.605], [9.586, 7.378, 6.711], [9.504, 0.503, 5.286], [8.792, 3.213, 5.286], [6.974, 1.133, 5.096], [3.821, 1.673, 11.003], [6.045, 9.573, 6.441], [4.82, 0.757, 11.872], [5.433, 1.809, 6.984], [8.686, 4.574, 6.231], [10.246, 0.383, 11.681], [9.868, 9.381, 11.349], [2.629, 5.766, 11.049], [1.196, 0.878, 8.237], [7.422, 5.678, 15.64], [10.424, 8.464, 5.814], [1.381, 2.594, 20.166], [3.4, 0.415, 14.697], [5.72, 10.224, 14.869], [10.278, 3.783, 19.743], [10.072, 1.325, 22.088], [3.328, 4.204, 19.806], [8.243, 7.892, 20.296], [7.777, 5.498, 19.504], [4.669, 1.62, 18.143], [6.49, 3.903, 16.072], [9.923, 9.081, 19.744], [6.476, 7.031, 19.786], [6.572, 5.104, 23.477], [1.415, 5.193, 20.142], [4.823, 9.056, 23.842], [4.709, 2.65, 20.09], [4.824, 7.688, 22.371], [5.137, 5.278, 19.957], [3.068, 3.854, 21.891], [6.572, 6.572, 22.082], [10.075, 3.853, 21.894], [10.072, 5.102, 23.48], [3.07, 1.324, 22.086], [8.486, 1.122, 18.501], [4.819, 3.807, 23.842], [1.325, 9.053, 23.843], [8.612, 0.056, 20.037], [10.071, 6.572, 22.087], [4.711, 8.015, 20.202], [1.324, 3.806, 23.854], [1.321, 0.995, 23.904], [8.322, 0.999, 23.902], [3.284, 0.391, 18.963], [8.318, 6.251, 23.901], [6.579, 3.851, 21.894], [4.823, 0.997, 23.896], [2.826, 2.707, 17.974], [4.822, 2.438, 22.37], [6.579, 9.101, 21.888], [1.323, 1.137, 18.455], [1.321, 7.687, 22.368], [1.321, 6.249, 23.901], [8.323, 7.69, 22.369], [3.306, 6.216, 14.356], [8.409, 2.847, 20.15], [2.455, 7.946, 18.146], [1.153, 10.224, 19.887], [1.272, 7.769, 20.284], [10.072, 10.35, 23.474], [2.959, 9.058, 19.734], [7.714, 2.546, 15.204], [5.027, 2.154, 15.937], [3.074, 6.573, 22.086], [6.574, 10.353, 23.473], [10.074, 9.102, 21.887], [10.098, 10.241, 17.884], [6.614, 3.796, 19.479], [10.087, 7.52, 18.329], [1.321, 2.44, 22.378], [8.324, 2.442, 22.375], [3.071, 10.349, 23.473], [8.327, 3.807, 23.852], [10.266, 5.575, 12.874], [10.414, 5.059, 18.13], [3.071, 5.102, 23.478], [6.576, 1.324, 22.083], [6.67, 7.523, 17.832], [4.824, 6.249, 23.904], [8.325, 9.056, 23.844], [3.301, 4.196, 16.572], [3.071, 9.101, 21.886], [2.494, 8.185, 14.229], [5.26, 1.643, 13.19], [2.512, 3.04, 14.989], [1.364, 0.894, 16.326], [2.524, 5.651, 12.649], [6.595, 1.812, 18.558], [7.719, 2.022, 10.924], [9.767, 3.774, 12.413], [8.693, 5.939, 17.588], [8.389, 2.076, 12.764], [10.156, 2.318, 18.3], [7.713, 4.035, 17.608], [4.069, 9.045, 14.115], [2.874, 5.366, 18.186], [9.328, 0.333, 14.806], [10.306, 2.636, 14.244], [1.523, 1.608, 14.643], [6.146, 8.968, 16.648], [9.291, 9.361, 16.161], [5.139, 3.84, 17.716], [5.111, 10.185, 17.507], [1.269, 6.541, 18.7], [8.04, 6.752, 13.294], [4.699, 4.896, 15.23], [2.152, 5.598, 15.745]]}, "structure_after_r2SCAN": {"cell_angstrom": [10.5, 10.5, 29.0], "elements": "O Si Si Si O O O Si O O O O O O O Si O O Si Si O O Si O O Si O O Si O Si O Si O Si O O O Si O O O O O Si Si O O O Si O O O O Si O O Si O O O O O Si O Si O Si Si Si O O O O O Hf O Hf O O Hf Hf Hf Hf Hf O O O Hf O O O O Hf O Hf O O O O O O O O O O O O O Hf O Hf Hf O Hf Hf O O O O Hf Hf O O O Hf O O Hf O Hf Hf Hf O O O Hf O O O O Hf O O O O O O O Sc Sc Sc O O O Nb O O O Nb Nb Sc O O Nb O O O", "tags": "111010100110101011000100100011101000011111101111011010101000010100111010111121111111212121222221221212221222122122211111211122211122221122122121111111111111111111111111", "positions_angstrom": [[7.272, 10.069, 16.984], [6.69, 9.47, 10.343], [4.663, 1.056, 14.642], [6.634, 8.382, 7.354], [9.676, 8.384, 12.618], [3.826, 2.789, 8.669], [8.176, 9.746, 10.846], [9.465, 2.589, 8.122], [0.504, 2.255, 7.658], [0.525, 2.957, 11.379], [3.645, 6.968, 10.644], [0.215, 10.23, 7.615], [5.946, 8.314, 11.085], [9.564, 5.928, 5.934], [5.975, 0.443, 10.779], [0.152, 10.073, 5.98], [1.718, 1.09, 12.714], [7.94, 4.083, 10.956], [8.408, 1.641, 5.685], [4.251, 2.934, 7.129], [5.741, 6.997, 7.356], [0.16, 8.746, 10.252], [5.97, 5.375, 7.277], [7.142, 5.053, 6.213], [5.892, 5.777, 11.2], [5.689, 0.572, 5.947], [8.088, 7.968, 6.811], [10.138, 7.206, 8.245], [0.888, 1.394, 11.345], [4.017, 9.857, 12.17], [6.563, 4.623, 10.335], [8.391, 1.663, 7.32], [4.022, 3.105, 10.2], [6.766, 9.087, 8.796], [2.854, 0.858, 5.993], [1.548, 0.157, 5.321], [4.211, 0.313, 5.277], [1.356, 0.928, 9.842], [-0.066, 7.19, 9.816], [7.048, 8.314, 15.098], [5.643, 3.247, 10.551], [9.103, 7.16, 15.675], [3.163, 4.407, 10.476], [4.683, 4.481, 6.83], [7.761, 6.893, 14.8], [5.008, 7.098, 11.511], [4.645, 7.33, 13.063], [9.093, 2.126, 9.612], [3.076, 2.492, 6.068], [8.564, 1.755, 14.264], [1.186, 6.23, 10.198], [6.43, 4.784, 8.713], [9.111, 6.75, 10.7], [9.149, 4.119, 7.725], [9.211, 6.822, 12.362], [2.651, 0.53, 7.603], [4.253, 7.943, 15.461], [9.586, 7.378, 6.711], [9.504, 0.503, 5.286], [8.792, 3.213, 5.286], [6.974, 1.133, 5.096], [3.658, 1.757, 10.989], [6.045, 9.573, 6.441], [4.634, 0.77, 11.796], [5.433, 1.809, 6.984], [8.686, 4.574, 6.231], [10.124, 0.418, 11.685], [9.697, 9.427, 11.37], [2.535, 5.813, 11.006], [1.196, 0.878, 8.237], [7.11, 5.592, 15.522], [10.424, 8.464, 5.814], [0.9, 2.57, 20.035], [3.14, 0.391, 14.632], [5.442, 10.15, 14.75], [9.78, 3.744, 19.611], [9.558, 1.29, 21.961], [2.822, 4.162, 19.714], [7.736, 7.863, 20.163], [7.263, 5.466, 19.379], [4.21, 1.565, 18.034], [6.138, 3.826, 15.982], [9.408, 9.058, 19.626], [5.968, 6.999, 19.673], [6.058, 5.069, 23.35], [0.89, 5.173, 20.036], [4.309, 9.021, 23.714], [4.215, 2.608, 19.97], [4.309, 7.653, 22.244], [4.622, 5.234, 19.846], [2.554, 3.818, 21.764], [6.058, 6.536, 21.955], [9.561, 3.818, 21.767], [9.557, 5.067, 23.353], [2.556, 1.289, 21.959], [8.013, 1.112, 18.335], [4.305, 3.771, 23.715], [0.81, 9.017, 23.716], [8.11, 0.033, 19.858], [9.557, 6.537, 21.96], [4.199, 7.975, 20.062], [0.81, 3.77, 23.727], [0.807, 0.96, 23.776], [7.808, 0.964, 23.775], [2.822, 0.319, 18.824], [7.804, 6.215, 23.774], [6.065, 3.816, 21.767], [4.309, 0.962, 23.768], [2.398, 2.687, 17.861], [4.308, 2.403, 22.243], [6.065, 9.066, 21.761], [0.869, 1.102, 18.355], [0.807, 7.652, 22.241], [0.807, 6.214, 23.774], [7.808, 7.654, 22.242], [3.12, 6.257, 14.326], [7.926, 2.807, 20.025], [1.931, 7.907, 18.009], [0.665, 10.19, 19.772], [0.777, 7.732, 20.157], [9.558, 10.314, 23.347], [2.456, 9.01, 19.615], [7.423, 2.501, 15.122], [4.752, 2.094, 15.85], [2.56, 6.538, 21.959], [6.06, 10.317, 23.346], [9.56, 9.066, 21.76], [9.66, 10.216, 17.747], [6.12, 3.753, 19.39], [9.568, 7.486, 18.223], [0.807, 2.405, 22.25], [7.81, 2.407, 22.248], [2.557, 10.314, 23.346], [7.813, 3.772, 23.725], [10.105, 5.593, 12.82], [9.941, 5.022, 17.996], [2.557, 5.066, 23.351], [6.062, 1.288, 21.956], [6.203, 7.478, 17.71], [4.31, 6.214, 23.777], [7.811, 9.02, 23.717], [2.925, 4.212, 16.501], [2.557, 9.066, 21.759], [2.181, 8.193, 13.922], [5.062, 1.609, 13.14], [2.224, 3.003, 14.941], [1.048, 0.805, 16.226], [2.44, 5.627, 12.588], [6.123, 1.77, 18.453], [7.615, 1.987, 10.836], [9.627, 3.769, 12.392], [8.221, 5.904, 17.49], [8.172, 2.069, 12.686], [9.701, 2.286, 18.166], [7.316, 3.955, 17.526], [3.736, 9.057, 13.95], [2.384, 5.338, 18.101], [8.981, 0.27, 14.696], [10.038, 2.58, 14.204], [1.26, 1.566, 14.578], [5.75, 8.928, 16.522], [8.918, 9.297, 16.057], [4.733, 3.811, 17.605], [4.675, 10.145, 17.334], [0.764, 6.507, 18.589], [7.814, 6.678, 13.183], [4.395, 4.877, 15.182], [1.858, 5.618, 15.592]]}, "run_times": ["melt and quench of 2 cells with the learned potential PET-MAD, 64 runs (168 atoms): 2,104 to 5,550 s each on 4 vCPUs (AMD EPYC, Intel Xeon).", "r²SCAN relaxation, 128 runs (168 atoms): 101 to 1,248 s each on 16 vCPUs (AMD EPYC, Intel Xeon).", "HSE06 single point, 4 runs (168 atoms): 422 to 907 s each on 16 vCPUs (AMD EPYC, Intel Xeon)."]}